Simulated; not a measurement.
{"formula": "Li2B6O9F2", "space_group": "Cc", "property": "lattice thermal conductivity", "of": {"temperature_K": 300}, "method": {"name": "the phonons' Boltzmann equation with three-phonon, four-phonon and isotope scattering, and wave-like tunnelling between branches, on forces from r²SCAN", "program": "The DFT code, phono3py 4.13 and FourPhonon 1.3, with our own scripts for the force constants", "known_error": "In our tests near 300 K, some in PBEsol, crystals that were too anharmonic for this method or had imaginary modes came out at 0.3 to 4 times the measured value."}, "notes": ["The crystal is taken as perfectly ordered, and any mixing of its elements on one kind of site, as in a solid solution, would usually lower the conductivity, and greatly if their masses differ widely.", "An element's sites are numbered in the order in which the structure lists them.", "Wavevectors q are in the reciprocal axes of the conventional cell. After ≡ comes the shortest equivalent one.", "The remaining notes are on the crystal's structure and ground state.", "The gap in r²SCAN is typically 20 to 30% too narrow, by our tests."], "caution": "Some of these results are doubtful; see the notes after them.", "values": {"conductivity_W_per_m_K": null}, "structure": {"cell": {"a": 4.817, "b": 16.19, "c": 10.027, "beta": 91.91}, "sites": [["Li", "4a", 0, 0.036, 0], ["Li", "4a", 0.0807, 0.2545, 0.17], ["B", "4a", -0.007, 0.0951, 0.707], ["B", "4a", 0.039, 0.3683, 0.6027], ["B", "4a", 0.2295, 0.2573, 0.4608], ["B", "4a", 0.245, 0.4663, 0.765], ["B", "4a", 0.3429, 0.1634, 0.8754], ["B", "4a", 0.4835, 0.148, 0.3419], ["O", "4a", 0.0235, 0.269, 0.3651], ["O", "4a", 0.1549, 0.4178, 0.868], ["O", "4a", 0.1813, 0.153, 0.7664], ["O", "4a", 0.192, 0.4442, 0.6355], ["O", "4a", 0.2514, 0.3057, 0.5701], ["O", "4a", 0.342, 0.1174, 0.9892], ["O", "4a", 0.3822, 0.1636, 0.2157], ["O", "4a", 0.3951, 0.4656, 0.3027], ["O", "4a", 0.4248, 0.1974, 0.4483], ["F", "4a", 0.1241, 0.054, 0.6004], ["F", "4a", 0.2654, 0.3597, 0.1516]], "relaxed_in": "r²SCAN", "starting_structure": "a calculated one from the Materials Project"}, "ground_state": {"method": "r²SCAN", "program": "dft", "energy_above_hull_meV_per_atom": 0, "magnetic_order": "none"}, "notes_on_the_results": {"notes": ["The conductivity isn't settled, since the calculation gives its phonons a mean width of 8.8% of their frequencies, which is too wide for the method, whose limit is 8%. That width may be the method's error, since the crystal has stiff bonds, with phonons up to 1567 cm⁻¹, and where such bonds swing, as in a molecular ion, this method can overstate four-phonon scattering. Without four-phonon scattering, whose calculated rates are unsure once they are so high, the mean width would be 3.4%. The fitted force constants give no imaginary phonon.", "The solution itself came to 1.01 W/(m K), as a mean over directions. That and the figures below may be far off, and count as no values. In our tests, crystals that were too anharmonic mostly came out at 0.4 to 0.9 times their measured conductivities, but CuI at 4 times. The force constants were fitted to the forces in 142 randomly displaced supercells, with Born charges found by perturbation theory with r²SCAN.", "By direction, the solution came to 1.02 W/(m K) along a, 1.10 along b and 0.91 along c, and its principal values are 0.82, 1.10 and 1.12. The lowest lies 34° from c.", "The heat capacity is 2.20 MJ/(m³ K). In displacements as large as classical thermal motion's, the cubic forces are 12% of the harmonic ones. The strongest bonds set that figure, which says little of a loosely held atom. Over all the modes, most of which carry little heat, the phonons' widths are on average 8.8% of their frequencies, and would be 3.4% without four-phonon scattering. Four-phonon collisions make 38% of the scattering of those that carry the heat.", "Half of the heat is carried by phonons below 74 cm⁻¹, and nine tenths below 674, in a spectrum that reaches 1567. Half is carried by free paths of over 1.5 nm, in modes that hold 1.7% of the heat capacity. Half is carried by phonons that are faster than 2.0 km/s, and half by those that live longer than 0.84 ps. These medians follow whichever modes still carry the heat, so more scattering can raise them.", "By frequency, in steps of 100 cm⁻¹ from zero, the shares of the heat are 57, 10, 5, 4, 2, 8, 6, 2 and 5%, with 3% above 900. By branch, counted from the lowest at each wavevector, the first 6 carry 27, 17, 4, 2, 2 and 2%, and the other 108 together 47%.", "These are the 8 modes with the largest shares of the heat on this mesh of 126 wavevectors, each with its number of equivalent wavevectors, its frequency, speed and lifetime, and their joint share: branch 2 at q = (0, 1/3, 0), ×2, 28 cm⁻¹, 3.9 km/s, 11 ps, 9.5%; branch 1 at q = (1/7, 1/3, 0), ×4, 27 cm⁻¹, 2.7 km/s, 7.1 ps, 7.6%; branch 1 at q = (1/7, 0, 0), ×2, 29 cm⁻¹, 3.6 km/s, 5.2 ps, 6.4%; branch 1 at q = (1/7, 0, −1/3), ×2, 42 cm⁻¹, 3.1 km/s, 2.9 ps, 2.4%; branch 1 at q = (1/7, 0, 1/3), ×2, 45 cm⁻¹, 2.7 km/s, 3.5 ps, 2.1%; branch 2 at q = (1/7, 1/3, 0), ×4, 36 cm⁻¹, 3.5 km/s, 1.1 ps, 1.9%; branch 1 at q = (1/7, 1/3, −1/3), ×4, 38 cm⁻¹, 2.6 km/s, 1.9 ps, 1.9%; branch 1 at q = (1/7, 1/3, 1/3), ×4, 38 cm⁻¹, 2.2 km/s, 2.6 ps, 1.7%. The modes nearest Γ also stand for the longer waves that the mesh misses, so their shares, and those of the lowest frequencies, depend on the mesh. The four-phonon rates are sampled at random, so the lifetime and share of a mode that is scattered mostly that way can be far off.", "It would be 45% higher without four-phonon scattering, 2% higher with one isotope of each element, and the same by relaxation times, which treat every collision as resisting the flow. Tunnelling between modes gives 65% of it, or 0.66 W/(m K), which is left out of the shares of the heat above. Our own correction for the longest sound waves, which phono3py's mesh samples poorly, gives 4% of the conductivity. In grains of 100 nm, whose walls scatter every phonon, it is 0.99 W/(m K), or 98% as much. That includes 0.66 W/(m K) of tunnelling, which was calculated again with the walls' scattering added to the modes' widths. Of the heat in those grains, tunnelling aside, half is carried below 86 cm⁻¹ and nine tenths below 720, and the lowest three branches carry 44%. With tunnelling, the conductivity within such a grain is 0.99 W/(m K) along a, 1.07 along b and 0.90 along c. Tunnelling isn't calculated again for the mean values without four-phonon scattering and with one isotope of each element, but is held at 0.66 W/(m K).", "By the fitted force constants, the lowest optical mode at Γ is 61 cm⁻¹, with 49% of its kinetic energy on F (36% on F2 and 13% on F1), 37% on O (17% on O3) and 12% on B; and the lowest mode of the waves that double the cell, at the zone-boundary point q = (1, 0, 0) ≡ (0, 1, 0), is 22 cm⁻¹, with 52% of its kinetic energy on O (14% on O2), 29% on F (23% on F2) and 17% on B. Under 40 cm⁻¹ the fit can be off by tens of cm⁻¹, and can hide a weak instability. A mode can be low because its atoms are heavy, so these shares needn't show which atom is held most loosely.", "At 300 K its phonons are strongly damped. Heat then also shifts their frequencies, which is left out, and can change the value by a third or more. The widths and the four-phonon share may be too high, and the conductivity too low, since the crystal has stiff bonds, with phonons up to 1567 cm⁻¹, and where such bonds swing, as in a molecular ion, this method can overstate four-phonon scattering.", "In its harmonic spectrum, by frozen waves, a mode at Γ or on the zone's boundary is too soft, beside the calculation's noise, to be sure of its frequency or that it's real."]}, "run_times": {"this_property": ["Drawing of randomly displaced supercells: 8 s on 4 vCPUs (AMD EPYC).", "r²SCAN single point, 146 runs: from 5 s (114 atoms, 3 k-points) to 51 s (190 atoms, 4 k-points) on 16 vCPUs, summing to 35 min.", "r²SCAN DFPT permittivity and Born charges with their ground state (38 atoms, 30 k-points, further k-points of its own for the field's response): 23 s on 16 vCPUs (AMD EPYC).", "phono3py and FourPhonon, phonon Boltzmann transport with three-phonon scattering and randomly sampled four-phonon processes, after a fit of force constants to given forces (38 atoms, 126 three-phonon q-points): 47 min on 32 vCPUs (AMD EPYC).", "Together these used 34 vCPU-hours."]}}